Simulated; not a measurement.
{"formula": "Co3RhAs4", "space_group": "Pm", "property": "plasma frequency and Fermi velocity", "method": {"name": "r²SCAN", "program": "The DFT code and BoltzTraP2 26.3.1", "known_error": "In our tests on 28 metals, its plasma frequencies missed the measured ones by 13% in the median and were mostly too high, most of all in the magnets Fe and FeSn, at 1.7 and 2.6 times the measured."}, "notes": ["BoltzTraP2 interpolated the bands from 503 irreducible k-points. The sums over the Fermi surface are at 300 K, without spin–orbit coupling. The plasma frequency is Drude's, unscreened. All electrons are taken to have one mean free path λ, which isn't calculated. Correlations that make electrons heavier are left out.", "These are the figures of the magnetic order that is given, and can change much with that order.", "The remaining notes are on the crystal's structure and ground state.", "r²SCAN puts the magnetic metals Cr, Fe and Co too low in energy beside many of their compounds, so one that has been made can seem unstable, most of all where that element is among its competing phases.", "r²SCAN can give a metal moments that are too large, or that the real one lacks, and can choose the wrong order."], "structure": {"cell": {"a": 5.329, "b": 3.501, "c": 5.95, "beta": 90.15}, "sites": [["Co", "1a", 0, 0, 0], ["Co", "1a", 0.4965, 0, 0.9156], ["Co", "1b", 0.4958, 0.5, 0.5115], ["Rh", "1b", 0.9955, 0.5, 0.4088], ["As", "1a", 0.3117, 0, 0.2885], ["As", "1a", 0.7846, 0, 0.6325], ["As", "1b", 0.2059, 0.5, 0.8004], ["As", "1b", 0.6952, 0.5, 0.1117]], "relaxed_in": "r²SCAN", "starting_structure": "a calculated one from the Open Quantum Materials Database"}, "values": {"plasma_frequency_eV": 3.35, "rms_fermi_velocity_1e5_m_per_s": 4.42, "resistivity_times_mean_free_path_1e-16_ohm_m2": 20.5, "lowest_plasma_frequency_eV": 2.52, "highest_plasma_frequency_eV": 4.23, "resistivity_times_mean_free_path_along_best_axis_1e-16_ohm_m2": 12.9, "resistivity_times_mean_free_path_along_worst_axis_1e-16_ohm_m2": 38.4, "spin_polarisation_of_current_percent": 22}, "ground_state": {"method": "r²SCAN", "program": "dft", "energy_above_hull_meV_per_atom": 56, "magnetic_order": "ferromagnetic"}, "notes_on_the_results": {"notes": ["The plasma frequency is 4.23 eV along b, 3.09 at 4° from the normal to the ab plane and 2.52 at 4° from a, with a root mean square of 3.35.", "The resistivity times λ is 12.9 × 10⁻¹⁶ Ω m² along b, 23.4 at 6° from the normal to the ab plane and 38.4 at 6° from a, with a harmonic mean of 20.5.", "The mean plasma frequency is 2.62 eV for the majority spin and 2.10 eV for the minority spin, which add in squares. In these sums the two spins have 0.21 and 0.09 states per eV and atom, with root-mean-square velocities of 4.12 and 5.07 × 10⁵ m/s. With one relaxation time, the current's spin polarisation is 22%, in favour of the majority spin."]}, "run_times": {"this_property": ["r²SCAN single point with band energies, 3 runs (8 atoms, 784 k-points, spin-polarised): from 43 s (bands at 189 k-points) to 53 s (bands at 320 k-points) on 16 vCPUs (AMD EPYC), summing to 2.4 min.", "BoltzTraP2, band interpolation and Boltzmann transport, 2 runs (8 atoms, 10 bands): 5 s (189 irreducible k-points) and 5 s (503 irreducible k-points) on 4 vCPUs (AMD EPYC).", "Together these used 40 vCPU-minutes."]}}